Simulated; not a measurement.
{"formula": "CuTeF6", "space_group": "P-1", "property": "relaxed structure and formation energy", "method": {"name": "r²SCAN+U (U = 3 eV on Cu)", "program": "our DFT code", "known_error": "On oxides, oxysalts and halides of mono- and divalent Cu in our tests, each left out of the fit of its elements' energies, it missed measured formation enthalpies by 0.02 eV per atom on average. Its competing phases and elements may have used any of our builds. Put on one zero, their energies agreed within 0.13 meV per atom in nine of ten, but about one magnetic run in fifty ended in another state."}, "notes": ["DFT took every step of the relaxation. No distortion of lower symmetry was looked for, except any that an order of spins or orbitals brings, so the crystal may be unstable against one.", "The values with spin–orbit coupling rest on a further run, with no atom moved and the spins started along c. All the others leave it out. In our tests on six compounds, our DFT code and VASP differed by 0.01 eV per atom on average in the coupling's effect on the formation energy.", "The hull is built from a list of measured and predicted phases of these elements, in the same method. Most of those were relaxed by a learned potential and then loosely by DFT, which in a few left the potential's cell as it was.", "The energies of the metals with a U, and of O₂, F₂ and Cl₂, each have a shift that is fitted to measured formation enthalpies.", "A label such as F1 counts that element's sites, in the structure's order.", "The formation energy is relative to Cu's fitted energy, trigonal Te and F₂'s fitted energy.", "Our list of phases has no other structure of this formula, so none was compared.", "Its gap is called direct or indirect in the zone of the magnetic cell, which is twice as large as the crystal's primitive cell and folds its bands.", "In our tests on five chlorides and bromides, the gap in r²SCAN with a U was up to 1.5 eV too narrow. We have tested no fluoride, whose gap may be several eV too narrow.", "r²SCAN+U can choose the wrong magnetic order, or give one to a crystal that really has none.", "With a U, an order of the d orbitals can distort a crystal far more than it really does."], "caution": "Some of these results are doubtful; see the notes after them.", "structure": {"cell": {"a": 5.148, "b": 5.263, "c": 5.566, "alpha": 63.34, "beta": 64.61, "gamma": 60.79}, "sites": [["Cu", "1a", 0, 0, 0], ["Te", "1h", 0.5, 0.5, 0.5], ["F", "2i", 0.1182, 0.3817, 0.75], ["F", "2i", 0.2352, 0.893, 0.2406], ["F", "2i", 0.3883, 0.7536, 0.7485]], "relaxed_in": "r²SCAN+U (U = 3 eV on Cu)", "before_relaxation": {"source": "a calculated one from the Alexandria database", "space_group": "R-3", "cell": {"a": 5.536, "c": 14.471}, "sites": [["Cu", "3a", 0, 0, 0], ["Te", "3b", 0, 0, 0.5], ["F", "18f", 0.0007, 0.4168, 0.7505]]}}, "values": {"formation_energy_eV_per_atom": -1.99, "energy_above_hull_meV_per_atom": 119, "band_gap_eV": 1.52, "gap_is_direct": false, "least_direct_gap_eV": 1.54, "density_g_per_cm3": 4.47, "volume_Å3_per_atom": 14.16, "magnetic_order": "antiferromagnetic", "kind_of_order_is_decided_in_this_method": true, "net_moment_μB_per_formula_unit": 0.0, "formation_energy_with_spin_orbit_eV_per_atom": -1.98, "band_gap_with_spin_orbit_eV": 1.51, "dimensions_of_bonding": 3, "is_polar": false, "nearest_neighbours_Å": {"Cu–F": 1.9, "Te–F": 2.06}, "neighbours": {"Cu": "6 F (2 at 1.90, 2 at 2.07 and 2 at 2.08 Å) [CuF₆ octahedron]", "Te": "6 F (4 at 2.06 and 2 at 2.12 Å) [TeF₆ octahedron]", "F1": "1 Te at 2.06 Å and 1 Cu at 2.07 Å (Te–F–Cu 141°)", "F2": "1 Cu at 1.90 Å and 1 Te at 2.12 Å (Cu–F–Te 140°)", "F3": "1 Te at 2.06 Å and 1 Cu at 2.08 Å (Te–F–Cu 139°)"}, "lowest_mixture_of_other_formulas": [{"formula": "TeF4", "space_group": "P2_12_12_1", "share_of_atoms": 0.625, "formation_energy_eV_per_atom": -2.248, "structure_is_from": "the Materials Project"}, {"formula": "CuF2", "space_group": "P2_1/c", "share_of_atoms": 0.375, "formation_energy_eV_per_atom": -1.878, "structure_is_from": "the Materials Project"}], "energy_above_that_mixture_meV_per_atom": 119}, "notes_on_the_results": {"notes": ["The crystal's relaxation began in space group R-3 with 8 atoms in the primitive cell, and didn't keep that symmetry.", "Through its 6 F, Cu shares corners with 6 Te. Through its 6 F, Te shares corners with 6 Cu.", "Occupations of the d shells' natural orbitals, out of 1 for each spin, with U = 3 eV on Cu: Cu, majority 1.00, 0.99 × 4 and minority 1.00, 0.99 × 3, 0.20.", "The electrons with a U may settle in several states, and this is the lowest that a search found in this cell. The orbitals with a U have less symmetry than the starting structure, and the atoms were free to follow."]}, "run_times": {"relaxation_and_ground_state": ["The learned potential PET-MAD, first guess at the structure, which DFT may not use (8 atoms): 18 s on 4 vCPUs (Intel Xeon).", "Our DFT code, r²SCAN+U single point, 48 runs: from 10 s (8 atoms, 100 k-points, light settings) to 31 s (8 atoms, 6×6×6 k-mesh, spin-polarised, light settings) on 4 vCPUs (AMD EPYC), summing to 16 min.", "Our DFT code, r²SCAN+U single point, 9 runs (spin-polarised): from 13 s (16 atoms, 108 k-points, light settings) to 30 s (16 atoms, 196 k-points) on 16 vCPUs (AMD EPYC), summing to 2.8 min.", "Our DFT code, r²SCAN+U search for the lowest filling of the orbitals, 6 runs (spin-polarised, light settings): from 14 s (16 atoms, 18 k-points) to 49 s (8 atoms, 16 k-points) on 4 vCPUs (AMD EPYC), summing to 3.3 min.", "Our DFT code, r²SCAN+U relaxation, 8 runs (spin-polarised): from 9 s (8 atoms, 60 k-points, 5 steps) to 45 s (16 atoms, 90 k-points, 14 steps) on 16 vCPUs (AMD EPYC), summing to 2.7 min.", "Our DFT code, r²SCAN+U relaxation (8 atoms, 4×4×4 k-mesh, spin-polarised, 7 steps): 29 s on 4 vCPUs (AMD EPYC).", "Our DFT code, r²SCAN+U single point (8 atoms, 4×4×4 k-mesh, spin-polarised): 19 s on 4 vCPUs (AMD EPYC).", "Our DFT code, r²SCAN+U single point with band energies, 4 runs (16 atoms, spin-polarised): from 11 s (32 k-points, bands at 15 k-points) to 26 s (196 k-points, bands at 134 k-points) on 16 vCPUs (AMD EPYC), summing to 77 s.", "Our DFT code, r²SCAN+U+SOC single point with band energies (16 atoms, 32 k-points, bands at 15 k-points): 79 s on 16 vCPUs (AMD EPYC).", "Together these used 3.5 vCPU-hours."]}}